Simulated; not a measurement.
{"film": "amorphous In–Zn oxide (In:Zn = 1:2)", "defect": "one H in an oxygen vacancy", "method": "Plane-wave PAW DFT in VASP 6.6.1, with the potentials In_d, Ga_d_GW, Zn, O and H, at 450 eV, in a periodic amorphous cell of about 72 metal atoms, made self-consistent at the one k-point (¼, ¼, ¼). Each run begins with a rough one in PBEsol, which in a charged cell gives a BRMIX warning, as it starts from neutral atoms. Every run is a single point at a structure that r²SCAN relaxed in our DFT code, in a cell that a learned potential had quenched. A defect's structure is a minimum from a search about one site. It needn't be the lowest there, nor its charge the stable one. The cell has one defect for about 100 O, and a uniform background cancels any charge. Its O are matched to the perfect film's by the least movement, which also names any vacant site, and a distance from the defect is from the nearest of that site and its H. r²SCAN and LAK are meta-GGAs, and HSE06 is a screened hybrid. A shift is a core electron's binding energy, as XPS sees it, less its element's mean in the perfect cell. An initial-state shift has no hole, and is that of the depth of r²SCAN's 1s level, for the metals too. A shift with the hole comes from the cost in total energy of taking an electron from one atom's O 1s, In 3d, Ga 2p or Zn 2p shell and out of the cell, while the valence electrons relax, without spin, and the atoms and the other core electrons are held. That cost less the 1s level's depth is set against its mean over eight O, or two atoms of that metal, drawn at random from the perfect cell, and the difference is added to the initial-state shift. A defect's cell is aligned with the perfect one on the levels of the half of the atoms that lie furthest from the defect. The atoms described are any hydroxyl's O, the nearest metal to any H on metal and, where electrons are trapped, the nearby metal or pair of metals whose spheres gain most s electrons in r²SCAN. Beside an H, those must also match the metals that hold the electrons in our DFT code. If that leaves no O or no metal, the most changed one is added, which is that within 4 Å whose 1s level the defect moves most, up or down. In, Ga and Zn count as bonded to O within 2.65, 2.35 and 2.5 Å, and to H within 2.45, 2.2 and 2.25, and H to O within 1.3.", "film's_making": "The film is modelled by 7 cubic, periodic and stoichiometric cells of 156 atoms, with no surface and no hydrogen of their own. A learned potential cooled each from a melt, at 10 K/ps from 1,900 to 700 K, at no pressure. 1 more of this film's cells was dropped for beginning to crystallise. r²SCAN relaxed the cells to zero pressure, though a cube keeps a shear stress of about 1 GPa, and aged them: it put a vacancy (neutral, and +2) or a proton at each O, or a hydride beside each metal atom, relaxed, undid that and relaxed again, and kept any form that was over 0.04 eV lower with no O–O or metal–metal bond. A wider search can still find lower ones. A sputtered or ALD film isn't made so, and its structure may differ.", "known_errors": "An initial-state shift can have the wrong sign beside a defect: in our first 450 or so defects, r²SCAN's hole added 0.4 to 1.0 eV at a hydroxyl, and took 0.3 to 1.0 eV from a metal with trapped electrons, 0.2 ± 0.1 from a hydride's metal and 0.1 ± 0.2 from an O beside a vacancy. Beside a charged defect that was alone, with no free carriers, the shifts would be roughly 0.2 eV higher for each positive charge and lower for each negative one, which can be 100% of them, and that isn't added. The few drawn atoms leave the zero of the shifts with a hole unsure by about 0.04 eV, or 8% of a shift of 0.5 eV. In five defects' cells, a cutoff of 600 eV or four k-points moved r²SCAN's shifts by at most 0.01 eV, or 2% of their mean size. Between gases, such shifts were within about 5% of those of PySCF with all electrons, though each metal had only two or three gases. No larger cell was tried, and no second code has repeated a film.", "lab_check": "Against hydroxyls' measured O 1s shifts in eight crystalline hydroxides and oxyhydroxides, r²SCAN's were 14% (0.16 eV) off on average, mostly too small, which passes our bar of 25%. LAK's and HSE06's were 12% off. In amorphous InGaZnO₄, ZnGa₂O₄ and ZnAl₂O₄, seven separations of O 1s from a metal's line, less the same in that metal's own oxide, were 92% (0.23 eV) off in r²SCAN, which misses that bar, though the sources themselves scatter by 0.1 to 0.3 eV. The shifts of metal–metal bonds in GaSe and InSe had the right sign and were 33% too small, but are too few for a test. No shift at a vacancy or a hydride was checked.", "series": "XPS shifts: single H atoms in oxygen vacancies in amorphous In–Zn oxide (In:Zn = 1:2)", "cell": {"name": "cell 1, site 143", "atoms_with_no_defect": "In24 Zn48 O84", "side_Å": 12.46, "film's_density_g/cm³": 6.17}, "charge": "+1", "hydrogen_is": "H on metal", "metals_about_the_vacant_site_in_the_perfect_film": "In2Zn2", "atoms_within_4_Å_of_the_defect_or_described_below,_by_their_numbers_in_this_cell,_xyz_in_Å": "the vacant site: 0.34 -0.14 0.13; H 155: 0.00 0.00 0.00; Zn 29: -0.53 -0.18 -1.66; Zn 25: 0.37 1.66 1.17; In 5: -0.66 -1.97 0.46; In 21: 2.60 -0.73 0.78; O 141: 2.31 1.29 0.84; O 102: 1.67 -2.55 0.36; O 136: -1.63 1.62 1.56; O 144: -0.51 -2.15 -1.71; O 133: -0.93 -1.21 2.40; O 154: 0.44 1.25 -2.51; O 110: -2.76 -1.39 0.54; O 121: 3.04 -0.90 -1.51; Zn 56: -2.57 -0.10 2.00; O 103: -2.38 -0.39 -2.37; O 132: 0.33 3.37 0.30; Zn 31: 0.41 -0.31 3.55; O 111: 2.12 -1.14 2.98; Zn 51: -2.62 2.34 0.09; Zn 70: 2.04 -0.03 -2.99; O 143: 0.48 1.63 3.24; In 16: 0.35 3.26 -1.74; O 81: -1.86 3.05 -1.62; Zn 67: -3.78 -0.83 -0.99", "atoms": [{"line": "O 1s of atom 141", "is": "the most changed O within 4 Å", "neighbours_(and_how_many_O_each_metal_has)": "Zn at 2.00 Å (4 O), In at 2.05 Å (5 O), In at 2.10 Å (5 O)", "from_the_defect_Å": 2.54, "in_the_perfect_film": "In at 2.04 Å (5 O), Zn at 2.07 Å (5 O), In at 2.09 Å (6 O)", "moved_from_there_Å": 0.23, "initial-state_shift_in_r²SCAN_eV": 0.0, "of_which_the_change_from_the_perfect_film_eV": 0.62, "shift_with_the_hole_eV": {"r²SCAN": 0.0, "LAK": 0.01, "HSE06": 0.04}}, {"line": "Zn 2p of atom 29", "is": "the nearest metal to an H on metal", "neighbours": "O at 1.92, 1.97 and 2.00 Å; H at 1.75 Å; nearest metal In at 2.78 Å", "from_the_defect_Å": 1.75, "in_the_perfect_film": "O at 1.93, 1.96, 1.99 and 2.04 Å; nearest metal Zn at 2.82 Å", "moved_from_there_Å": 0.12, "initial-state_shift_in_r²SCAN_eV": 0.92, "of_which_the_change_from_the_perfect_film_eV": 0.64, "shift_with_the_hole_eV": {"r²SCAN": 0.54, "LAK": 0.49, "HSE06": 0.53}}], "other_atoms_within_4_Å": {"columns": "the atom (and its neighbours), its distance from the defect in Å, its initial-state shift in r²SCAN, and the change in that from the perfect film, in eV", "rows": ["Zn 25 (4 O and 1 H, was 5 O) 2.06 0.05 0.76", "In 5 (5 O and 1 H, was 5 O) 2.12 0.22 0.42", "In 21 (5 O, was 6 O) 2.42 0.28 0.48", "O 102 (In3Zn, was In2Zn) 2.76 0.37 0.59", "O 136 (InZn3) 2.77 0.05 0.27", "O 144 (In2Zn2) 2.80 -0.35 0.19", "O 133 (InZn3) 2.81 -0.12 0.24", "O 154 (InZn3) 2.83 0.49 0.07", "O 110 (InZn3) 3.14 -0.23 0.06", "O 121 (In2Zn2) 3.25 0.49 0.15", "Zn 56 (4 O) 3.26 -0.26 0.15", "O 103 (In2Zn2) 3.39 0.21 0.09", "O 132 (InZn2) 3.40 -0.29 0.01", "Zn 31 (4 O) 3.43 -0.10 0.15", "O 111 (In2Zn2) 3.51 -0.12 0.18", "Zn 51 (4 O) 3.52 -0.05 0.08", "Zn 70 (4 O) 3.55 0.05 -0.01", "O 143 (InZn3) 3.58 0.58 0.22", "In 16 (5 O) 3.71 0.16 0.01", "O 81 (In2Zn2) 3.92 0.30 0.06", "Zn 67 (5 O, was 4 O) 3.99 0.16 0.04"]}, "initial-state_shifts_in_r²SCAN_of_the_cell's_83_O": {"mean_change_from_the_perfect_film_of_the_13_within_4_Å_eV": 0.21, "greatest_eV": {"here": 0.63, "at_the_same_sites_in_the_perfect_film": 0.64}, "number_over_+0.8_eV": {"here": 0, "at_the_same_sites_in_the_perfect_film": 0}}, "rough_addition_to_the_shifts_beside_the_defect_if_it_were_alone,_with_no_background_or_free_carriers,_as_a_point_charge_in_the_film's_calculated_static_permittivity_eV": 0.19, "mean_seconds_for_one_hole_on_16_vCPUs,_with_the_last_two_starting_from_r²SCAN's_orbitals": {"the start in PBEsol": 247, "r²SCAN": 402, "LAK": 478, "HSE06": 2267}, "run_times": ["r²SCAN ground state, with core levels and field gradients, in VASP, 2 runs (156 atoms): 585 to 812 s each on 16 vCPUs (AMD EPYC).", "single points with a core hole in r²SCAN, then LAK, then HSE06, in VASP, 2 runs (156 atoms): 3,016 to 3,778 s each on 16 vCPUs (AMD EPYC, Intel Xeon).", "LAK ground state, with core levels and field gradients, in VASP (156 atoms): 993 s on 16 vCPUs (AMD EPYC).", "HSE06 ground state, with core levels and field gradients, in VASP (156 atoms): 2,628 s on 16 vCPUs (Intel Xeon)."]}